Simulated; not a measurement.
{"formula": "Mg2TeSe", "space_group": "Cm", "property": "point defect", "of": {"defect": "Te on Se's site", "site": ["Se", "2a", 0.9257, 0, 0.2862]}, "method": {"name": "r²SCAN+rVV10 supercell at one k-point, searched from several starting structures in PBEsol, corrected for its size, and set against HSE06's band edges", "program": "VASP 6.6.1, with our DFT code for the band edges and the permittivity, and pydefect 0.10.1 for the correction", "known_error": "This sort of defect wasn't checked systematically, but donors' levels deeper than 0.1 eV were 0.4 eV from measured ones on average, and anion vacancies' 0.6 eV, and localised holes were up to 0.8 eV too deep; formation energies were 0.5 eV off for Schottky and Frenkel pairs, nearly all in halides, and a like calculation of neutral oxygen vacancies was 0.8 eV off."}, "notes": ["Charges from +2 to −2 were calculated, in a supercell of 48 atoms whose images lie 11.5 Å apart. There, at one mean-value k-point, away from Γ, VASP relaxed 17 defect structures with PBEsol, and then, with r²SCAN+rVV10, the best at each charge that the defect held. A relaxation stops, often at its first step in the second functional, once it is predicted to gain under 4 meV more in the first or 8 meV in the second, and that gain is counted. One that runs out of steps may have up to 50 meV left. The size correction (after Kumagai and Oba) uses a static permittivity of 7.0 to 7.1 by axis. Of two sites it is on the one that is lowest at a charge of 0, by 0.00 eV in PBEsol. Its other charges were started only there, and on another site its levels may differ.", "The remaining notes are on the crystal's structure and ground state.", "The gap in r²SCAN+rVV10 is typically 20 to 30% too narrow, by our tests.", "With spin–orbit coupling a gap in r²SCAN+rVV10 is usually too narrow, so it needn't be nearer the real one than the gap without."], "caution": "Some of these results are doubtful; see the notes after them.", "values": {"host_band_gap_eV": 3.01, "stable_charges": [1, 0], "transition_levels": [{"charges": "+1/0", "above_valence_band_eV": 0.01, "below_conduction_band_eV": 3.0, "kind": "hole localised at the defect"}], "formation_energy_with_fermi_level_at_valence_band_top_eV": {"+1": -0.1, "0": -0.09, "-1": 3.44, "-2": 6.86}, "formation_energy_with_fermi_level_in_mid_gap_eV": -0.09, "growth_for_these_energies": {"favours_the_defect": "most", "chemical_potentials_from_elements_at_0_K_eV": {"Te": -0.09, "Se": -0.98}, "in_equilibrium_with": ["the phases into which the crystal would decompose, in its place", "solid MgSe from the Materials Project", "solid MgTe from the Materials Project"]}, "unpaired_electrons": {"+1": 1, "0": 0}}, "structure": {"cell": {"a": 14.476, "b": 4.377, "c": 7.567, "beta": 100.3}, "sites": [["Mg", "2a", 0, 0, 0], ["Mg", "2a", 0.2345, 0, 0.7426], ["Mg", "2a", 0.4795, 0, 0.4596], ["Mg", "2a", 0.7451, 0, 0.2121], ["Te", "2a", 0.4294, 0, 0.7971], ["Te", "2a", 0.6741, 0, 0.5307], ["Se", "2a", 0.1814, 0, 0.0488], ["Se", "2a", 0.9257, 0, 0.2862]], "relaxed_in": "r²SCAN+rVV10", "starting_structure": "a calculated one from the Alexandria database"}, "ground_state": {"method": "r²SCAN+rVV10", "program": "our DFT code", "energy_above_hull_meV_per_atom": 26, "magnetic_order": "none"}, "notes_on_the_results": {"notes": ["Aligned by the mean electrostatic potential, HSE06's valence-band top lies 0.29 eV below r²SCAN+rVV10's, and its conduction-band bottom level with r²SCAN+rVV10's, whose gap is 2.72 eV with the supercell's settings. These values leave out spin–orbit coupling, which narrows the ground state's gap by 0.10 eV. Unless it is said below, a deep level stays put while those edges move, so its depth changes by that edge's shift.", "At the level (+1/0) the hole is localised on a pair of Te that were 4.37 Å apart. Its energy is taken from the orbital that it empties, in the distorted cell with that orbital filled, since r²SCAN would spread it out, and moves with the valence-band top from r²SCAN to HSE06.", "At a charge of 0, it has 4 Mg at 2.76 Å, where Se had 4 Mg at 2.59 Å. At a charge of +1 the defect has the localised hole. It is shared by two Te, which close from 4.37 to 3.94 Å and hold 36% and 30% of its orbital.", "These energies put the crystal 26 meV per atom above its competing phases of other formulas, which is within the functional's error, so it is taken as level with them, which narrows the chemical potentials' range or fixes them.", "At a charge of −2 at least one starting structure didn't settle, or rearranged the whole cell, and is left out.", "These further numbers aren't settled. The distortion that traps the hole costs 0.46 eV, so that its light would peak at 2.55 eV.", "With the Fermi level at the valence-band top, the formation energy is 1.10 eV at a charge of +2. By these runs that charge is never stable, and in a larger cell the defect may not keep it.", "With the Fermi level less than 0.10 eV above the valence-band top its energy is below zero, so it would form until it had pushed the Fermi level back. When neutral it costs about nothing, so it mixes freely with the host.", "The level (+1/0) lies so near the valence-band top that the charge +1 may not be stable. An electron that might trap itself beside it wasn't sought. Only the nearest neighbours are listed, so longer bonds may be left out. HSE06 often makes so wide a gap too narrow, by a few tenths of an eV or, in the widest, by over 2 eV, so levels may lie further from one edge or both than is given, and one just inside the true gap may be missed. The edges' error also passes into the formation energies of charged states, and of those with a shallow or localised carrier.", "Another form of this crystal is 3 meV per atom lower, so this one may be unstable to a distortion that this supercell can't hold."]}, "run_times": {"this_property": ["Our DFT code, r²SCAN single point, 2 runs (8 atoms): 9 s (48 k-points) and 21 s (160 k-points) on 4 vCPUs (AMD EPYC).", "Our DFT code, r²SCAN single point with band energies, 3 runs (8 atoms, 48 k-points): from 12 s (bands at 16 k-points) to 26 s (bands at 97 k-points) on 4 vCPUs (AMD EPYC), summing to 50 s.", "Our DFT code, HSE06 single point with band energies (8 atoms, 48 k-points, bands at 1 k-point): 46 s on 16 vCPUs (AMD EPYC).", "Our DFT code, r²SCAN single point with band energies (8 atoms, 80 k-points, bands at 4 k-points): 24 s on 4 vCPUs (Intel Xeon).", "Our DFT code, r²SCAN DFPT Γ-point phonons, permittivity and Born charges with their ground state (8 atoms, 72 k-points, further k-points of its own for the field's response): 55 s on 16 vCPUs (Intel Xeon).", "pydefect, finite-size charge corrections, 25 runs: 1 to 4 s each on 4 vCPUs, summing to 55 s.", "Its runs, timed or not, include those on the perfect crystal, and any on an element, but not those behind its hull of competing phases."]}}